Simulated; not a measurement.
{"formula": "TiPd2Au3", "space_group": "P2_1/m", "property": "plasma frequency and Fermi velocity", "method": {"name": "r²SCAN", "program": "The DFT code and BoltzTraP2 26.3.1", "known_error": "In our tests on 28 metals, its plasma frequencies missed the measured ones by 13% in the median and were mostly too high, most of all in the magnets Fe and FeSn, at 1.7 and 2.6 times the measured."}, "notes": ["BoltzTraP2 interpolated the bands from 784 irreducible k-points. The sums over the Fermi surface are at 300 K, without spin–orbit coupling. The plasma frequency is Drude's, unscreened. All electrons are taken to have one mean free path λ, which isn't calculated. Correlations that make electrons heavier are left out."], "structure": {"cell": {"a": 5.751, "b": 3.896, "c": 8.656, "beta": 91.39}, "sites": [["Ti", "2e", 0.1234, 0.25, 0.2462], ["Pd", "2e", 0.1114, 0.25, 0.9128], ["Pd", "2e", 0.6349, 0.25, 0.5957], ["Au", "2e", 0.1229, 0.25, 0.5823], ["Au", "2e", 0.6274, 0.25, 0.2537], ["Au", "2e", 0.63, 0.25, 0.9131]], "relaxed_in": "r²SCAN", "starting_structure": "a calculated one from the Alexandria database"}, "values": {"plasma_frequency_eV": 2.91, "rms_fermi_velocity_1e5_m_per_s": 3.38, "resistivity_times_mean_free_path_1e-16_ohm_m2": 21.8, "lowest_plasma_frequency_eV": 2.46, "highest_plasma_frequency_eV": 3.36, "resistivity_times_mean_free_path_along_best_axis_1e-16_ohm_m2": 14.9, "resistivity_times_mean_free_path_along_worst_axis_1e-16_ohm_m2": 31.3}, "ground_state": {"method": "r²SCAN", "program": "dft", "energy_above_hull_meV_per_atom": 26, "magnetic_order": "none"}, "notes_on_the_results": {"notes": ["The plasma frequency is 3.36 eV along b, 2.83 at 5° from c and 2.46 at 5° from the normal to the bc plane, with a root mean square of 2.91. On their own k-mesh, these sums have 0.46 states per eV and atom at the Fermi level.", "The resistivity times λ is 14.9 × 10⁻¹⁶ Ω m² along b, 25.7 at 18° from c and 31.3 at 18° from the normal to the bc plane, with a harmonic mean of 21.8."]}, "run_times": {"this_property": ["r²SCAN single point with band energies, 5 runs (12 atoms, 240 k-points): from 11 s (bands at 300 k-points) to 31 s (bands at 116 k-points) on 16 vCPUs, summing to 96 s.", "BoltzTraP2, band interpolation and Boltzmann transport, 3 runs (12 atoms, 8 bands): from 3 s (116 irreducible k-points) to 6 s (784 irreducible k-points) on 4 vCPUs (Intel Xeon), summing to 13 s.", "Together these used 26 vCPU-minutes."]}}